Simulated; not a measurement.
{"material": "amorphous SiO₂/largely crystalline HfO₂ with an oxide layer of 75% Ac and 25% Lu", "family": "dipole layers between amorphous silica and largely crystalline hafnia", "design": {"dopant": "Ac", "codopant": "Lu", "share": 25}, "added_cations_1e14_per_cm2": {"Ac": 5.44, "Lu": 1.81}, "method": "Learned potentials made this structure. NEP89 quenched the two films, and PET-MAD relaxed them, and then, with every mass set to 25 u, melted the middle of the stack at 5000 K, held it at 3200 K for 4.5 ps, cooled it to 1400 K in 9 ps and then to 100 K, and relaxed it. r²SCAN at 500 eV (PAW, Γ point, dipole correction) then relaxed it for up to 12 steps, towards 0.12 eV/Å. Atoms tagged 0 stayed where the potentials put them, and those tagged 2 moved as one body. The undoped stacks' and crystalline oxides' values were calculated beforehand in the DFT code, with the same PAW files. A threshold shift is the vacuum step of a blank, which is the same stack with a layer of HfO₂, less this stack's.", "check_against_measurements": "This method missed its check: for six elements, differences between mean shifts were 0.32 V off, where 0.25 was allowed and predicting no change gives 0.44. That supports a large change's direction, and not its size. The other quantities are unchecked. No measured shift was compared for Ac. No measured shift was compared for Lu.", "limits": "There is no silicon channel, gate metal or fixed charge, and the layer was put at the interface by hand. The potentials have no explicit long-range electrostatics. PET-MAD's energies favour large dipoles more than r²SCAN's do, so it probably exaggerates differences between layers. The slab's free faces can set its gap. The melt's height is fixed by an assumed volume for each oxide, which the added thickness mostly repeats.", "note": "This is one small glass. Its step scatters from glass to glass by 0.6 to 1.2 V, depending on the layer, so only the mean of many is a prediction. A state's shares are as the DFT code divides it among the atoms, and another division would give other shares.", "zero_of_the_shifts": "The blank only adds HfO₂ to HfO₂, which should shift nothing, yet its vacuum step lies 0.26 ± 0.05 V from that of the stack with no layer, for an unknown cause. So the zero of these shifts is unsure by about that much, and those from the blank were mostly more negative than the measured ones.", "threshold_shift_of_all_cells_V": {"mean": -0.499, "standard_error": 0.071, "cells": 128, "mean_from_the_stack_with_no_layer": -0.234}, "r2SCAN": {"vacuum_step_hafnia_less_silica_eV": -1.921, "slab_gap_eV": 3.527, "highest_filled_state_shares": {"O": 0.87, "Si": 0.01, "Hf": 0.0, "Ac": 0.12, "Lu": 0.0}, "lowest_empty_state_shares": {"O": 0.61, "Si": 0.01, "Hf": 0.22, "Ac": 0.15, "Lu": 0.02}, "threshold_shift_V": 0.692, "largest_force_left_eV_per_angstrom": 0.082, "dopants": {"Ac": {"effective_coordination_number": 5.75, "oxygen_bond_angstrom": 2.53, "share_of_its_oxygens_on_Si": 0.32, "share_of_its_oxygens_on_Hf": 0.68}, "Lu": {"effective_coordination_number": 3.94, "oxygen_bond_angstrom": 2.098, "share_of_its_oxygens_on_Si": 0.5, "share_of_its_oxygens_on_Hf": 0.38}}, "Si_O_Si_bridges": 42, "oxygens_on_one_Si": 12, "O_O_bonds": 0}, "structure_from_the_learned_potentials": {"cell_angstrom": [10.5, 10.5, 30.0], "elements": "O Si O O Si Si O O O O O Si O Si O Si O O Si O O O O Si Si O Si O Si O Si O O O Si Si O O Si O O O Si O Si O Si Si Si O O O Si Si O O O Si O O O O O O O Si O O O O O O O O O Hf Hf O O O O O O O O Hf O O O O O O O Hf O O O O O O Hf Hf O O O O Hf O Hf Hf O O O Hf Hf O O O O Hf O O O Hf O Hf O O O Hf Hf Hf O Hf O Hf O Hf Hf Hf Hf O O Hf O O O Ac O O Ac Ac O Ac Lu Ac O O O Ac O O Lu O", "tags": "10000011001001100010110110111100101010111001000100110000111000100000101021221112222212211222121221111221111112211112122111212222222222111122111111111111111111111111", "positions_angstrom": [[8.516, 9.323, 9.808], [5.124, 1.172, 6.371], [5.323, 3.706, 8.709], [8.865, 1.651, 6.074], [7.66, 2.62, 6.592], [10.136, 1.412, 7.044], [4.398, 3.256, 16.037], [4.806, 2.062, 12.654], [8.237, 4.099, 6.34], [4.528, 6.225, 8.715], [9.781, 7.502, 12.712], [8.641, 9.618, 8.2], [7.549, 8.554, 5.349], [3.374, 1.48, 11.894], [4.206, 6.844, 12.319], [0.167, 6.698, 8.735], [8.772, 8.165, 7.498], [3.753, 8.69, 9.176], [2.033, 4.191, 11.048], [9.89, 0.076, 7.922], [8.902, 2.893, 10.516], [2.76, 0.818, 13.208], [0.75, 8.021, 7.938], [9.406, 6.483, 11.538], [2.784, 9.948, 9.603], [2.434, 0.303, 8.234], [7.424, 8.415, 10.693], [7.939, 6.888, 10.961], [4.842, 5.562, 13.043], [3.283, 4.388, 10.058], [5.025, 7.752, 8.759], [9.002, 6.321, 5.53], [6.104, 2.113, 10.51], [10.246, 2.674, 8.072], [0.11, 2.422, 14.491], [6.013, 2.256, 8.905], [2.593, 5.989, 17.9], [3.163, 4.462, 7.311], [10.312, 2.487, 9.739], [9.189, 4.982, 12.108], [7.353, 9.179, 12.084], [3.552, 1.296, 5.99], [1.809, 5.321, 7.009], [1.731, 9.212, 10.598], [9.44, 5.14, 6.558], [1.423, 5.681, 8.562], [2.34, 0.419, 6.625], [8.883, 3.398, 12.043], [8.935, 7.883, 5.89], [7.305, 10.165, 7.476], [0.772, 3.686, 10.206], [9.968, 2.634, 12.995], [4.047, 4.688, 8.703], [1.264, 8.144, 6.389], [5.156, 1.198, 8.008], [0.493, 4.634, 6.289], [6.118, 8.18, 9.83], [5.982, 2.967, 11.892], [9.55, 2.699, 15.655], [9.471, 5.82, 8.036], [0.996, 1.225, 6.219], [10.416, 8.448, 5.486], [7.423, 2.96, 12.644], [2.024, 6.709, 6.143], [6.22, 2.295, 5.88], [6.49, 9.203, 6.428], [7.465, 2.416, 8.197], [5.609, 8.139, 7.283], [10.422, 6.892, 10.31], [2.268, 9.375, 6.102], [0.216, 1.086, 10.38], [5.518, 10.246, 5.693], [4.404, 4.986, 24.601], [0.396, 0.806, 14.524], [6.888, 10.235, 22.834], [8.363, 3.235, 24.22], [9.504, 6.591, 20.523], [8.341, 1.559, 20.681], [5.35, 6.717, 18.79], [1.638, 3.232, 22.835], [4.406, 8.484, 24.598], [6.885, 3.236, 22.838], [9.61, 3.244, 22.633], [4.406, 1.485, 24.598], [8.117, 9.64, 19.108], [5.773, 4.986, 23.128], [4.363, 10.237, 22.641], [1.737, 8.771, 13.476], [3.54, 0.611, 10.568], [1.638, 6.732, 22.837], [1.964, 1.48, 24.648], [9.658, 1.487, 24.587], [0.263, 3.257, 18.897], [0.525, 4.982, 23.12], [1.11, 9.328, 16.422], [7.218, 8.486, 24.649], [1.963, 4.98, 24.65], [0.446, 1.478, 21.001], [2.814, 0.213, 19.228], [4.946, 1.478, 20.773], [1.348, 1.56, 19.29], [0.528, 8.481, 23.118], [4.36, 6.737, 22.642], [5.39, 3.634, 18.84], [0.004, 0.172, 18.726], [8.229, 4.947, 20.81], [1.977, 10.131, 14.861], [1.676, 5.471, 11.905], [6.719, 8.383, 18.479], [0.528, 1.481, 23.117], [7.219, 1.484, 24.648], [6.817, 5.169, 17.072], [3.061, 8.318, 20.378], [9.341, 10.393, 20.451], [4.312, 3.422, 20.491], [1.964, 8.483, 24.648], [5.245, 9.758, 18.698], [6.887, 6.735, 22.838], [1.641, 10.233, 22.832], [3.376, 2.694, 14.437], [7.064, 1.531, 16.707], [5.585, 5.045, 20.975], [9.657, 4.987, 24.594], [9.296, 3.275, 20.458], [9.658, 8.484, 24.589], [8.364, 6.733, 24.221], [4.358, 3.24, 22.643], [9.611, 6.736, 22.633], [7.216, 4.985, 24.651], [3.109, 3.231, 24.227], [8.364, 10.234, 24.218], [5.775, 1.484, 23.126], [9.614, 10.236, 22.633], [3.11, 10.231, 24.224], [10.371, 8.5, 20.813], [6.868, 5.088, 19.201], [5.603, 8.441, 20.996], [4.315, 6.785, 20.548], [3.11, 6.731, 24.227], [5.776, 8.486, 23.126], [4.313, 10.016, 20.474], [7.924, 6.925, 19.299], [0.307, 4.93, 20.976], [1.563, 4.883, 19.199], [5.886, 6.069, 14.198], [3.038, 5.162, 20.563], [5.51, 4.508, 11.931], [4.884, 1.451, 17.56], [8.818, 9.736, 14.381], [0.191, 6.408, 18.923], [1.483, 8.416, 18.532], [7.638, 7.841, 14.094], [2.807, 3.004, 19.157], [10.177, 10.07, 12.128], [7.902, 3.412, 16.706], [4.564, 5.549, 16.413], [7.196, 8.553, 16.591], [3.396, 0.861, 15.673], [2.552, 2.885, 11.922], [8.962, 0.012, 16.505], [1.507, 3.168, 14.76], [8.178, 3.576, 18.727], [2.278, 7.474, 11.911], [3.8, 4.643, 13.926]]}, "structure_after_r2SCAN": {"cell_angstrom": [10.5, 10.5, 30.0], "elements": "O Si O O Si Si O O O O O Si O Si O Si O O Si O O O O Si Si O Si O Si O Si O O O Si Si O O Si O O O Si O Si O Si Si Si O O O Si Si O O O Si O O O O O O O Si O O O O O O O O O Hf Hf O O O O O O O O Hf O O O O O O O Hf O O O O O O Hf Hf O O O O Hf O Hf Hf O O O Hf Hf O O O O Hf O O O Hf O Hf O O O Hf Hf Hf O Hf O Hf O Hf Hf Hf Hf O O Hf O O O Ac O O Ac Ac O Ac Lu Ac O O O Ac O O Lu O", "tags": "10000011001001100010110110111100101010111001000100110000111000100000101021221112222212211222121221111221111112211112122111212222222222111122111111111111111111111111", "positions_angstrom": [[8.503, 9.312, 9.796], [5.124, 1.172, 6.371], [5.323, 3.706, 8.709], [8.865, 1.651, 6.074], [7.66, 2.62, 6.592], [10.136, 1.412, 7.044], [4.669, 3.211, 15.919], [4.889, 2.086, 12.609], [8.237, 4.099, 6.34], [4.528, 6.225, 8.715], [9.938, 7.501, 12.682], [8.641, 9.618, 8.2], [7.549, 8.554, 5.349], [3.465, 1.452, 11.855], [4.174, 6.761, 12.131], [0.167, 6.698, 8.735], [8.772, 8.165, 7.498], [3.753, 8.69, 9.176], [2.056, 4.148, 11.059], [9.89, 0.076, 7.922], [8.927, 3.004, 10.504], [2.945, 0.758, 13.183], [0.75, 8.021, 7.938], [9.472, 6.481, 11.546], [2.794, 9.95, 9.605], [2.434, 0.303, 8.234], [7.434, 8.391, 10.7], [8.008, 6.884, 10.965], [4.879, 5.565, 12.916], [3.299, 4.397, 10.069], [5.025, 7.752, 8.759], [9.002, 6.321, 5.53], [6.18, 2.094, 10.495], [10.246, 2.674, 8.072], [0.271, 2.389, 14.418], [6.013, 2.256, 8.905], [2.889, 6.003, 17.886], [3.163, 4.462, 7.311], [10.314, 2.513, 9.732], [9.204, 5.018, 12.192], [7.394, 9.14, 12.093], [3.552, 1.296, 5.99], [1.809, 5.321, 7.009], [1.74, 9.241, 10.607], [9.44, 5.14, 6.558], [1.423, 5.681, 8.562], [2.34, 0.419, 6.625], [8.944, 3.43, 12.054], [8.935, 7.883, 5.89], [7.305, 10.165, 7.476], [0.82, 3.679, 10.168], [10.063, 2.672, 12.962], [4.047, 4.688, 8.703], [1.264, 8.144, 6.389], [5.156, 1.198, 8.008], [0.493, 4.634, 6.289], [6.127, 8.14, 9.84], [6.072, 2.978, 11.859], [9.74, 2.617, 15.62], [9.471, 5.82, 8.036], [0.996, 1.225, 6.219], [10.416, 8.448, 5.486], [7.494, 2.944, 12.655], [2.024, 6.709, 6.143], [6.22, 2.295, 5.88], [6.49, 9.203, 6.428], [7.465, 2.416, 8.197], [5.609, 8.139, 7.283], [10.476, 6.875, 10.308], [2.268, 9.375, 6.102], [0.171, 1.105, 10.351], [5.518, 10.246, 5.693], [4.675, 4.92, 24.481], [0.539, 0.774, 14.37], [7.16, 10.169, 22.714], [8.634, 3.17, 24.101], [9.771, 6.53, 20.402], [8.632, 1.518, 20.585], [5.616, 6.653, 18.688], [1.91, 3.166, 22.715], [4.677, 8.418, 24.478], [7.157, 3.171, 22.718], [9.882, 3.178, 22.513], [4.678, 1.419, 24.478], [8.308, 9.596, 19.093], [6.045, 4.92, 23.008], [4.635, 10.172, 22.521], [1.982, 8.656, 13.522], [3.616, 0.599, 10.519], [1.91, 6.666, 22.717], [2.235, 1.414, 24.528], [9.93, 1.422, 24.467], [0.543, 3.21, 18.771], [0.796, 4.917, 23.0], [1.196, 9.334, 16.342], [7.489, 8.421, 24.529], [2.234, 4.914, 24.53], [0.756, 1.431, 20.884], [3.051, 0.148, 19.144], [5.203, 1.41, 20.655], [1.59, 1.499, 19.144], [0.799, 8.416, 22.998], [4.631, 6.672, 22.523], [5.662, 3.604, 18.717], [0.231, 0.108, 18.644], [8.506, 4.884, 20.705], [2.115, 10.108, 14.788], [1.654, 5.384, 11.954], [6.963, 8.322, 18.413], [0.8, 1.416, 22.997], [7.49, 1.419, 24.528], [7.102, 5.192, 16.954], [3.311, 8.248, 20.306], [9.602, 10.331, 20.343], [4.6, 3.362, 20.361], [2.235, 8.418, 24.529], [5.456, 9.659, 18.585], [7.159, 6.669, 22.719], [1.912, 10.167, 22.712], [3.546, 2.651, 14.39], [7.254, 1.458, 16.66], [5.867, 4.993, 20.868], [9.928, 4.922, 24.474], [9.572, 3.225, 20.316], [9.93, 8.418, 24.469], [8.636, 6.668, 24.102], [4.63, 3.175, 22.523], [9.882, 6.67, 22.513], [7.488, 4.919, 24.531], [3.38, 3.165, 24.107], [8.636, 10.168, 24.099], [6.047, 1.419, 23.007], [9.886, 10.17, 22.513], [3.382, 10.166, 24.104], [10.634, 8.435, 20.706], [7.147, 5.047, 19.081], [5.866, 8.364, 20.887], [4.555, 6.711, 20.423], [3.382, 6.666, 24.107], [6.048, 8.42, 23.006], [4.554, 9.94, 20.355], [8.196, 6.875, 19.208], [0.589, 4.863, 20.872], [1.848, 4.821, 19.111], [5.893, 6.176, 14.052], [3.305, 5.08, 20.499], [5.632, 4.523, 11.843], [5.055, 1.38, 17.48], [8.924, 9.72, 14.287], [0.446, 6.321, 18.824], [1.729, 8.359, 18.419], [7.79, 7.761, 14.116], [3.077, 2.934, 19.072], [10.118, 10.072, 12.112], [8.052, 3.338, 16.588], [4.807, 5.523, 16.307], [7.44, 8.487, 16.545], [3.486, 0.852, 15.662], [2.585, 2.815, 11.884], [9.186, -0.03, 16.422], [1.665, 3.126, 14.709], [8.454, 3.541, 18.606], [2.226, 7.425, 11.864], [3.926, 4.592, 13.834]]}, "run_times": ["melt and quench of 2 cells with the learned potential PET-MAD, 64 runs (164 atoms): 3,224 to 7,169 s each on 4 vCPUs (AMD EPYC, Intel Xeon).", "r²SCAN relaxation, 128 runs (164 atoms): 343 to 2,541 s each on 16 vCPUs (AMD EPYC, Intel Xeon).", "HSE06 single point, 4 runs (164 atoms): 760 to 2,092 s each on 16 vCPUs (AMD EPYC, Intel Xeon)."]}